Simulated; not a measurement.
{"material": "I4/mmm NbGa₃(101) on Pnma GeSe(100)", "family": "metals on semiconductors and insulators", "design": {"substrate": "GeSe", "film": "NbGa3", "fit": 1}, "method": "One abrupt interface between two stoichiometric slabs in vacuum, at 0 K, with the film strained to the substrate. Indices are on the axes of each space group's standard setting. Each crystal was relaxed beforehand in r²SCAN+rVV10 in VASP. The learned potential PET-MAD ranked its faces and endings, and with D3 chose the arrangement, and but for magnetic metals and some other magnets set the film's thinning and inner displacements and each slab's far face, which DFT holds as they are. r²SCAN+rVV10 in our DFT code (PAW, 480 eV, dipole correction) relaxed up to 6 Å on each side of the interface, and the same atoms of each slab alone, for up to three pairs of endings. The values are those of the pair with the highest work of separation less the cost of its two cuts, which is the potential's less what the bare slabs gain in DFT. Band edges are those of the unstrained bulk crystals in HSE06, plus any spin–orbit shift from r²SCAN in VASP, lined up by the atoms' potentials in each slab's middle, and followed to the interface along any field there.", "check_against_measurements": {"summary": "The barriers were compared with published measurements on 249 pairs, whatever face was measured and with a pair's two barriers related by its measured gap, and were 0.45 eV off for electrons and 0.53 for holes (root mean square), with the largest misses on wide gaps. Their differences between two substrates under one metal beat predicting none, though for electrons only narrowly without the gaps of over 5 eV, but those between two metals on one substrate didn't: they were 0.44 eV off against 0.38, though 70% of those measured at 0.2 eV or more had the right sign. The works were compared with those of 62 pairs, mostly from liquid drops on ceramics or glass and then raised by 28% (the median by which the solid metals' calculated surface energies exceed their liquids' measured surface tensions), and were 0.76 J/m² too high on average, most of all on nitrides, SiC and diamond, and their differences were worse than predicting none (1.04 against 0.54 J/m²). The dipole is unchecked. Where two metals' barriers were calculated to differ by 0.65 eV or more, the measured difference was typically a third of that, so a ranking of metals is the calculation's, and may not hold in real contacts. The 25 electron barriers that were calculated at 0.6 eV or less, with 1.5 eV or more for holes, were 0.5 eV too low on average. About a fifth of the library was added after this comparison: most of its magnets, ordered alloys and semimetals, every crystal of over 24 atoms, and those with Pr, Nd or a noble gas. Eleven electron barriers with those metals, seven of them Cr's, were then 0.77 eV off, or 0.43 without Cr on BN, which was 2.2 eV too low. Three more were stopped unfinished.", "properties": {"electron barrier": {"bar": "missed, with an error in a change of substrate of 0.63 eV, against a bar of 0.40 and 1.31 for predicting no change", "least_change_taken_as_resolved": "0.65 eV"}, "hole barrier": {"bar": "missed, with an error in a change of substrate of 0.80 eV, against a bar of 0.40 and 1.71 for predicting no change", "least_change_taken_as_resolved": "0.8 eV"}}, "failed": {"a barrier's change between two metals on one substrate": "an error of 0.44 eV, against a bar of 0.40 and 0.38 for predicting no change", "work of separation": "an error in a change of 1.04 J/m², against a bar of 0.45 and 0.54 for predicting no change"}}, "known_limit": "Against measurements of liquid metals on crystals with a gap, this method's works of separation did worse than predicting no change. They are those of ideal, clean faces, and can be many times the measured ones, above all on diamond, SiC and nitrides.", "warnings": ["Nothing tests how far the two crystals would react in time, or whether this interface could be grown. Other faces, endings or oxygen contents can give very different values."], "caution": "Some of these results are doubtful; see the notes after them.", "substrate": {"formula": "GeSe", "space_group": "Pnma", "lattice_lengths_A": [10.904, 3.785, 4.571], "face": "(100)", "cells_in_the_ending": 1, "outer_planes_before_relaxing": "GeSe, GeSe at 2.6 Å", "on_the_relaxed_bare_face": "each element's outermost atom lies at a depth of 0.0 Å for Ge and 0.2 Å for Se", "hse06_gap_eV": 1.33, "r2scan_rvv10_gap_without_spin_orbit_coupling_eV": 1.04, "spin_orbit_coupling_included": true, "bare_ionisation_energy_eV": 4.96, "bare_electron_affinity_eV": 3.62}, "film": {"formula": "NbGa3", "space_group": "I4/mmm", "lattice_lengths_A": [3.779, 3.779, 8.69], "face": "(101)", "cells_in_the_ending": 1, "outer_planes_before_relaxing": "Ga, Nb at 0.9 Å, Ga at 1.7 Å, Ga at 2.6 Å", "on_the_relaxed_bare_face": "each element's outermost atom lies at a depth of 0.0 Å for Ga and 0.9 Å for Nb", "note": "The lattice lengths are the unstrained crystal's, and the bare levels the strained film's.", "bare_work_function_eV": 4.62}, "fit": "2 cells of NbGa₃(101) on 2 of GeSe(100), with [010] along [010], in 34.6 Å² and 72 atoms; the film is strained by +0.2% and −3.5% in the plane and +1.3% along its normal", "values": {"electron_barrier_eV": 0.61, "hole_barrier_eV": 0.73, "work_of_separation_J_per_m2": 1.46, "shortest_distance_across_A": 2.54, "interface_dipole_eV": 0.39}, "standard_errors": {}, "definitions": {"electron_barrier_eV": "The substrate's conduction edge less the Fermi level.", "hole_barrier_eV": "The Fermi level less the substrate's valence edge.", "work_of_separation_J_per_m2": "The energy to part the interface into two relaxed slabs, with the film still strained.", "shortest_distance_across_A": "The shortest distance between an atom of the substrate and one of the film.", "interface_dipole_eV": "How far joining raises the film's levels against the substrate's, from where a common vacuum level puts them."}, "search": ["the learned potential PET-MAD, with D3's dispersion, relaxed 32 placings of 2 pairs of endings, and has a work of separation of 1.47 J/m² for this one", "GeSe ends, before relaxing and in one cell of its face, in GeSe, GeSe at 2.6 Å", "NbGa₃ ends, before relaxing and in one cell of its face, in Ga, Nb at 0.9 Å, Ga at 1.7 Å, Ga at 2.6 Å"], "other_endings": ["in the same DFT with NbGa₃ ending in Ga, Ga at 0.9 Å, Nb at 1.7 Å, Ga at 2.6 Å, which ranks 0.66 J/m² behind: electron barrier 0.66 eV, hole barrier 0.68 eV, dipole −0.08 eV and work of separation 0.80 J/m², with a bare work function of 4.20 eV for NbGa₃ and Ga–Ge nearest across (its joined cell's furthest atom, of Ge, moved 0.73 Å)"], "bonding": "shortest distance across 2.54 Å (Ga–Ge, the film's atom first); contacts within 1.17 times their covalent radii and 0.7 Å of both atoms' shortest: Ga–Ge 8.7 per nm² at 2.54–2.61 Å, Ga–Se 8.7 per nm² at 2.55–2.68 Å, Nb–Ge 8.7 per nm² at 2.76–2.77 Å, Nb–Se 2.9 per nm² at 2.81 Å", "structure": {"cell_A": [[3.785, 0.0, 0.0], [0.0, 9.142, 0.0], [0.0, 0.0, 53.76]], "symbols": "Ge Se Se Ge Ge Se Se Ge Ge Se Se Ge Ge Se Se Ge Ge Se Se Ge Ge Se Se Ge Ge Se Se Ge Ge Se Se Ge Ge Se Se Ge Ge Se Se Ge Ga Ga Nb Ga Ga Ga Nb Ga Ga Ga Nb Ga Ga Ga Nb Ga Ga Ga Nb Ga Ga Ga Nb Ga Ga Ga Nb Ga Ga Ga Nb Ga", "substrate_atoms": 40, "positions_from_the_learned_potential_A": [[2.83, 2.82, 7.08], [0.94, 4.54, 7.29], [2.84, 2.26, 9.55], [0.94, 0.55, 9.76], [2.84, 4.04, 12.59], [0.95, 2.34, 12.86], [2.84, 0.05, 15.09], [0.95, 1.75, 15.36], [2.84, 2.82, 18.04], [0.95, 4.52, 18.31], [2.84, 2.23, 20.54], [0.95, 0.53, 20.81], [2.84, 4.04, 23.5], [0.95, 2.34, 23.76], [2.84, 0.05, 25.99], [0.95, 1.75, 26.26], [2.85, 2.5, 29.48], [0.95, 4.21, 29.67], [2.84, 2.25, 32.12], [0.95, 8.93, 32.93], [2.83, 7.39, 7.08], [0.94, 9.11, 7.29], [2.84, 6.83, 9.55], [0.94, 5.12, 9.76], [2.84, 8.61, 12.59], [0.95, 6.91, 12.86], [2.84, 4.62, 15.09], [0.95, 6.33, 15.36], [2.84, 7.39, 18.04], [0.95, 9.09, 18.31], [2.84, 6.81, 20.54], [0.95, 5.1, 20.81], [2.84, 8.61, 23.5], [0.95, 6.91, 23.76], [2.84, 4.62, 25.99], [0.95, 6.33, 26.26], [2.84, 7.7, 28.56], [0.95, 0.0, 29.35], [2.84, 6.75, 31.06], [0.95, 5.38, 31.92], [0.94, 6.55, 46.68], [2.84, 8.15, 46.02], [0.94, 0.81, 45.07], [0.94, 7.31, 44.13], [2.84, 0.08, 43.33], [2.84, 6.56, 42.42], [0.94, 8.48, 41.56], [0.95, 5.83, 40.68], [2.84, 7.75, 39.8], [0.95, 0.52, 38.94], [0.94, 7.01, 38.08], [2.84, 8.93, 37.2], [2.84, 6.29, 36.33], [0.95, 8.2, 35.52], [2.84, 0.95, 34.56], [2.84, 7.3, 33.63], [2.84, 1.98, 46.68], [0.94, 3.58, 46.02], [2.84, 5.38, 45.07], [2.84, 2.74, 44.13], [0.95, 4.66, 43.33], [0.95, 1.99, 42.42], [2.84, 3.9, 41.56], [2.84, 1.26, 40.68], [0.95, 3.18, 39.8], [2.84, 5.08, 38.92], [2.84, 2.43, 38.07], [0.94, 4.34, 37.17], [0.95, 1.72, 36.28], [2.84, 3.65, 35.4], [0.95, 5.54, 34.62], [0.94, 3.0, 33.66]], "relaxed_positions_A": [[2.83, 2.82, 7.08], [0.94, 4.54, 7.29], [2.84, 2.26, 9.55], [0.94, 0.55, 9.76], [2.84, 4.04, 12.59], [0.95, 2.34, 12.86], [2.84, 0.05, 15.09], [0.95, 1.75, 15.36], [2.84, 2.82, 18.04], [0.95, 4.52, 18.31], [2.84, 2.23, 20.54], [0.95, 0.53, 20.81], [2.84, 4.04, 23.5], [0.95, 2.34, 23.76], [2.84, 0.05, 25.99], [0.95, 1.75, 26.26], [2.84, 2.43, 29.5], [0.95, 4.16, 29.63], [2.84, 2.32, 32.1], [0.95, 8.89, 33.03], [2.83, 7.39, 7.08], [0.94, 9.11, 7.29], [2.84, 6.83, 9.55], [0.94, 5.12, 9.76], [2.84, 8.61, 12.59], [0.95, 6.91, 12.86], [2.84, 4.62, 15.09], [0.95, 6.33, 15.36], [2.84, 7.39, 18.04], [0.95, 9.09, 18.31], [2.84, 6.81, 20.54], [0.95, 5.1, 20.81], [2.84, 8.61, 23.5], [0.95, 6.91, 23.76], [2.84, 4.62, 25.99], [0.95, 6.33, 26.26], [2.84, 7.68, 28.45], [0.95, 0.01, 29.19], [2.84, 6.75, 30.95], [0.95, 5.37, 31.84], [0.95, 6.56, 46.71], [2.84, 8.16, 46.05], [0.94, 0.82, 45.09], [0.94, 7.32, 44.16], [2.84, 0.09, 43.35], [2.84, 6.57, 42.45], [0.95, 8.48, 41.58], [0.95, 5.84, 40.71], [2.84, 7.76, 39.82], [0.95, 0.55, 38.94], [0.95, 7.03, 38.1], [2.84, 8.97, 37.22], [2.84, 6.33, 36.31], [0.95, 8.27, 35.56], [2.84, 1.02, 34.59], [2.84, 7.3, 33.58], [2.84, 1.99, 46.71], [0.94, 3.59, 46.05], [2.84, 5.39, 45.09], [2.84, 2.75, 44.16], [0.95, 4.67, 43.35], [0.95, 1.99, 42.45], [2.84, 3.91, 41.58], [2.84, 1.27, 40.71], [0.95, 3.19, 39.82], [2.84, 5.11, 38.92], [2.84, 2.47, 38.09], [0.95, 4.4, 37.17], [0.95, 1.8, 36.3], [2.84, 3.73, 35.33], [0.95, 5.63, 34.59], [0.95, 3.04, 33.65]], "largest_force_eV_per_A": 0.008}, "notes_on_the_results": {"warnings": ["The joined cell has rearranged, moving an atom of Ge in GeSe by 1.5 Å, and another search could end elsewhere.", "The calculated cell of GeSe differs in shape from its measured one by over 5%, so the fit and the strains may not be the real crystal's."]}, "run_times": ["structure search with the learned potential PET-MAD and D3 (72 atoms): 196 s on 16 vCPUs (AMD EPYC).", "r²SCAN+rVV10 potentials and edges of a bulk crystal in our DFT code (8 atoms): 7 s on 16 vCPUs (AMD EPYC).", "HSE06 band edges of a bulk crystal in our DFT code (8 atoms): 10 s on 16 vCPUs (AMD EPYC).", "r²SCAN+rVV10 relaxation of a slab in our DFT code, 5 runs (32 to 72 atoms): 44 to 507 s each on 16 vCPUs (Intel Xeon).", "r²SCAN+rVV10 single point of a slab in our DFT code, 5 runs (32 to 72 atoms): 43 to 351 s each on 16 vCPUs (Intel Xeon)."]}